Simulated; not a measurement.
{"formula": "Dy2Ru3Ge5", "space_group": "Ibam", "property": "electric field gradients and quadrupole couplings", "method": {"name": "r²SCAN", "program": "our DFT code", "known_error": "In our tests on 74 crystals, 83 quadrupole couplings of various elements lay typically 10% from the measured ones, and within 25% four times in five, though small ones can be far off."}, "notes": ["The gradients are for atoms at rest. Vzz is the tensor's principal value of largest size. A coupling is the size of eQVzz/h, for the isotope's tabulated quadrupole moment Q (Stone, IAEA, INDC(NDS)-0833, 2021). A site's number counts its element's sites in the structure's order.", "In our tests on five metals of lanthanides with 4f in the core, each relaxed in both codes, our DFT code's and VASP's gradients at atoms other than the lanthanide and Pt differed by up to a quarter, and small ones and their asymmetries by more.", "Any hyperfine field from the 4f moments of Dy is left out.", "The remaining notes are on the crystal's structure and ground state.", "Dy is calculated as trivalent, with its 4f electrons held in the core, so their moment and levels are left out. Its PAW file is pslibrary's, regenerated with an added f projector that was set by agreement with VASP."], "caution": "Some of these results are doubtful; see the notes after them.", "values": {"sites": {"Dy": {"Vzz_1e21_V_per_m2": null}, "Ru1": {"Vzz_1e21_V_per_m2": 6.35, "asymmetry": 0.82, "isotope": "101Ru", "quadrupole_coupling_size_MHz": 70.6, "highest_NQR_line_MHz": 19.2}, "Ru2": {"Vzz_1e21_V_per_m2": -4.64, "asymmetry": 0.59, "isotope": "101Ru", "quadrupole_coupling_size_MHz": 51.6, "highest_NQR_line_MHz": 14.6}, "Ge1": {"Vzz_1e21_V_per_m2": -15.6, "asymmetry": 0.32, "Vzz_axis": "along b", "isotope": "73Ge", "quadrupole_coupling_size_MHz": 74.2, "highest_NQR_line_MHz": 12.3}, "Ge2": {"Vzz_1e21_V_per_m2": 10.9, "asymmetry": 0.73, "Vzz_axis": "at 71° to its shortest bond (to Ru)", "isotope": "73Ge", "quadrupole_coupling_size_MHz": 51.8, "highest_NQR_line_MHz": 8.25}, "Ge3": {"Vzz_1e21_V_per_m2": -14.3, "asymmetry": 0.56, "Vzz_axis": "at 17° to its shortest bond (to Ru)", "isotope": "73Ge", "quadrupole_coupling_size_MHz": 67.7, "highest_NQR_line_MHz": 11.0}}}, "structure": {"cell": {"a": 9.8, "b": 12.408, "c": 5.739}, "sites": [["Dy", "8j", 0.2311, 0.3609, 0], ["Ru", "4a", 0, 0, 0.25], ["Ru", "8j", 0.092, 0.6473, 0], ["Ge", "4b", 0.5, 0, 0.25], ["Ge", "8g", 0, 0.2076, 0.25], ["Ge", "8j", 0.1746, 0.0886, 0]], "relaxed_in": "r²SCAN", "starting_structure": "a calculated one from the Materials Project"}, "ground_state": {"method": "r²SCAN", "program": "our DFT code", "energy_above_hull_meV_per_atom": 0, "magnetic_order_without_4f_moments": "none"}, "notes_on_the_results": {"notes": ["In 10²¹ V/m², Vzz comes out as +7.38 (asymmetry 0.27) at Dy. That isn't given as a value, since the 4f electrons are frozen as a round shell, which leaves out their own gradient.", "By Löwdin's projections, Ge1's p orbital along the axis of Vzz holds 1.08 electrons, and the two across it 0.85 each on average; Ge2's p orbital along the axis of Vzz holds 0.81 electrons, and the two across it 0.99 each on average; Ge3's p orbital along the axis of Vzz holds 1.06 electrons, and the two across it 0.88 each on average. These counts move charge from anions to cations, so they compare only between sites with like neighbours, and to about 0.03 electron. In our tests such counts followed large changes of a gradient, but not always those of about 10%.", "At Ru1 and Ru2, a coarser mesh of k-points may change the gradient by up to a quarter, or by 0.04 × 10²¹ V/m² where it is small.", "Where the asymmetry is near 1, Vzz's sign and axis say little."]}, "run_times": {"this_property": ["Our DFT code, r²SCAN single point with electric field gradients, 2 runs (20 atoms): 20 s (288 k-points) and 42 s (576 k-points) on 16 vCPUs (AMD EPYC).", "Our DFT code, r²SCAN single point (20 atoms, 288 k-points): 35 s on 16 vCPUs (AMD EPYC).", "Together these used 26 vCPU-minutes."]}}